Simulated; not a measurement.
{"formula": "NiRhSi4", "space_group": "R-3m", "property": "relaxed structure and formation energy", "method": {"name": "r²SCAN", "program": "dft", "known_error": "On alloys and other crystals with few anions or none in our tests, it missed measured formation enthalpies by 0.05 eV per atom and volumes by 1.5% on average. Its competing phases and elements may have used any of our builds. Put on one zero, their energies agreed within 0.13 meV per atom in nine of ten, but about one magnetic run in fifty ended in another state."}, "notes": ["A learned potential took the relaxation's first steps, and DFT finished it. No distortion of lower symmetry was looked for, except any that an order of spins or orbitals brings, so the crystal may be unstable against one.", "The hull is built from a list of measured and predicted phases of these elements, in the same method. Most of those were relaxed by a learned potential and then loosely by DFT, which in a few left the potential's cell as it was.", "In our tests the cohesive energies of 22 transition metals missed by 0.4 eV per atom on average, and a compound carries its elements' errors in proportion.", "The states at the Fermi level are averaged over about 0.1 eV.", "A label such as Si1 counts that element's sites, in the structure's order.", "The formation energy is relative to ferromagnetic fcc Ni, fcc Rh and diamond Si.", "Our list of phases has no other structure of this formula, so none was compared."], "structure": {"cell": {"a": 3.886, "c": 19.229}, "sites": [["Ni", "3a", 0, 0, 0], ["Rh", "3b", 0, 0, 0.5], ["Si", "6c", 0, 0, 0.1211], ["Si", "6c", 0, 0, 0.3734]], "relaxed_in": "r²SCAN", "before_relaxation": {"source": "a guess, made by putting other elements into another crystal's structure, and relaxing or resizing it with learned potentials", "space_group": "R-3m", "cell": {"a": 3.886, "c": 19.181}, "sites": [["Ni", "3a", 0, 0, 0], ["Rh", "3b", 0, 0, 0.5], ["Si", "6c", 0, 0, 0.1211], ["Si", "6c", 0, 0, 0.3736]]}}, "values": {"formation_energy_eV_per_atom": -0.433, "energy_above_hull_meV_per_atom": 30, "cohesive_energy_eV_per_atom": 5.23, "band_gap_eV": 0.0, "states_at_fermi_level_per_eV_per_atom": 0.16, "unenhanced_sommerfeld_coefficient_mJ_per_K2_per_mol_of_atoms": 0.38, "density_g_per_cm3": 5.43, "volume_Å3_per_atom": 13.97, "magnetic_order": "none", "dimensions_of_bonding": 3, "is_polar": false, "nearest_neighbours_Å": {"Ni–Si": 2.33, "Rh–Si": 2.41}, "neighbours": {"Ni": "8 Si (2 at 2.33 and 6 at 2.37 Å) [cube]", "Rh": "8 Si (6 at 2.41 and 2 at 2.43 Å) [cube]", "Si1": "1 Ni at 2.33 Å, 3 Rh at 2.41 Å and 3 Si at 2.73 Å", "Si2": "3 Ni at 2.37 Å, 1 Rh at 2.43 Å and 6 Si (3 at 2.72 and 3 at 2.73 Å)"}, "shortest_distances_of_other_pairs_Å": {"Ni–Ni": 3.89, "Rh–Rh": 3.89, "Ni–Rh": 3.91}, "lowest_mixture_of_other_formulas": [{"formula": "NiSi2", "space_group": "Fm-3m", "share_of_atoms": 0.5, "formation_energy_eV_per_atom": -0.351, "structure_is_from": "the Materials Project"}, {"formula": "Rh3Si4", "space_group": "Pnma", "share_of_atoms": 0.389, "formation_energy_eV_per_atom": -0.739, "structure_is_from": "the Materials Project"}, {"formula": "Si", "share_of_atoms": 0.111}], "energy_above_that_mixture_meV_per_atom": 30}, "notes_on_the_results": {"notes": ["The relaxed crystal is itself among the listed phases, one built by analogy with a form of CoNiSi₄.", "No lower state came from starting with parallel spins."]}, "run_times": {"relaxation_and_ground_state": ["The learned potential PET-OMat, first guess at the structure, which DFT may not use (6 atoms): 7 s on 4 vCPUs (AMD EPYC).", "r²SCAN single point, 5 runs (6 atoms): from 5 s (108 k-points, spin-polarised) to 10 s (1,323 k-points) on 4 vCPUs (AMD EPYC), summing to 37 s.", "r²SCAN relaxation (6 atoms, 500 k-points, 6 steps): 10 s on 4 vCPUs (AMD EPYC).", "r²SCAN single point with band energies (6 atoms, 500 k-points, bands at 300 k-points): 11 s on 4 vCPUs (AMD EPYC).", "Together these used 4.3 vCPU-minutes."]}}